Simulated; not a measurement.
{"formula": "BaBiO3", "space_group": "Fm-3m", "property": "phonon-limited electrical resistivity", "method": {"name": "An attempt at harmonic phonons and their coupling to the electrons by linear response in PBEsol, with spin–orbit coupling", "program": "dft", "known_error": "In our tests on 16 heavy metals it gave 0.6 to 1.3 times the measured resistivities, and typically 0.85 times."}, "notes": ["The second relaxation has no spin–orbit coupling.", "It's in PBEsol since the DFT code's linear response in r²SCAN doesn't take spin–orbit coupling."], "caution": "The crystal's structure or ground state is in some doubt; see the notes after the results.", "values": {"resistivity_300K_microohm_cm": null}, "structure": {"cell": {"a": 8.742}, "sites": [["Ba", "8c", 0.25, 0.25, 0.25], ["Bi", "4a", 0, 0, 0], ["Bi", "4b", 0.5, 0.5, 0.5], ["O", "24e", 0.2418, 0, 0]], "relaxed_in": "r²SCAN", "starting_structure": "a calculated one from the Materials Project"}, "ground_state": {"method": "r²SCAN", "program": "dft", "energy_above_hull_meV_per_atom": 21, "magnetic_order": "none"}, "notes_on_the_results": {"notes": ["No value is given. In PBEsol it has an imaginary harmonic phonon, of 17.4i meV at Γ. The crystal may distort, or be held by its atoms' own motion, or the functional may be wrong. Over the three modes of that frequency, O has 100% of the atoms' mean square displacement. Of the mean square motion between O and its nearest neighbours (Bi), nearly all is across the bonds. The run stops at the first phonon past about 2.5i meV, so any that it hadn't reached may be more strongly imaginary. For the linear response, the crystal was first relaxed again in PBEsol, where its volume is 1.1% smaller.", "The remaining notes are on the crystal's structure and ground state.", "The crystal lies 21 meV per atom above another structure of this formula, a measured one (COD 2100570) in space group C2/m.", "The ground state's bands, in r²SCAN, touch or overlap only slightly, and that functional can close a real gap."]}, "run_times": {"this_property": ["PBEsol single point (10 atoms, 4×4×4 k-mesh): 6 s on 4 vCPUs (AMD EPYC).", "PBEsol relaxation, 2 runs (10 atoms): 12 s (6×6×6 k-mesh, 6 steps) and 16 s (8×8×8 k-mesh, 8 steps) on 4 vCPUs (AMD EPYC).", "PBEsol+SOC DFPT electron–phonon coupling with its ground state, Boltzmann resistivity and Eliashberg equations, stopped early after an imaginary phonon (10 atoms, 6×6×6 k-mesh, 2×2×2 q-mesh): 2.5 min on 60 vCPUs (Intel Xeon).", "Together these used 2.5 vCPU-hours."]}}